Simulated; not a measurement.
{"formula": "EuZnGeS4", "space_group": "Fddd", "property": "a calculation that gave no result", "of": "relaxed structure and ground state", "method": {"name": "BEEF-vdW", "program": "VASP 6.6.1", "in_general": "The crystal is relaxed with density functional theory in VASP, a plane-wave PAW code, using BEEF-vdW, a nonlocal van der Waals functional that was trained on molecules, solids and surfaces, with spin. DFT starts from a learned potential's guess (PET-MAD or PET-OMat) where that lies near the starting structure, and from the starting structure too where the guess goes far. A few collinear magnetic orders are tried wherever a moment survives, and the relaxation keeps the starting symmetry unless such an order lowers it. All this is at 0 K, for perfectly ordered crystals, without zero-point energy, spin–orbit coupling or a Hubbard U. VASP gives the energies, forces and stresses, and our own optimiser moves the atoms and the cell, with the stress corrected for the finite cutoff.", "caveats": ["Its measured Zn–S and Ge–S bonds are about equally long, so Zn and Ge are probably mixed in the real crystal. Here they are ordered."]}, "notes": ["Its times may leave out other runs that it had begun."], "structure": {"relaxed_in": null, "starting_structure": "a measured one from the Crystallography Open Database", "before_relaxation": {"space_group": "Fddd", "origin_choice": 2, "cell": {"a": 12.234, "b": 20.398, "c": 20.682}, "sites": [["Eu", "8a", 0.125, 0.125, 0.125], ["Eu", "8b", 0.125, 0.125, 0.625], ["Eu", "16g", 0.125, 0.125, 0.3732], ["Zn", "32h", 0.0862, 0.3041, 0.2498], ["Ge", "32h", 0.1241, 0.2625, 0.7505], ["S", "32h", 0.0007, 0, 0.9167], ["S", "32h", 0.0013, 0.2503, 0.667], ["S", "32h", 0.0044, 0.345, 0.4991], ["S", "32h", 0.0149, 0.0794, 0.7512]]}}, "notes_on_the_results": {"notes": ["It was stopped before it finished."]}, "run_times": {"this_calculation": ["The learned potential PET-OMat, first guess at the structure, which DFT may not use (56 atoms): 8 s on 4 vCPUs (Intel Xeon).", "VASP, BEEF-vdW single point, 12 runs (56 atoms, spin-polarised): from 30 min (4 k-points, light settings) to 8.6 h (32 k-points) on 32 vCPUs, summing to 32 h.", "The learned potential PET-OMat, finite-difference Hessian to precondition DFT's relaxation, 4 runs (56 atoms): 13 to 17 s each on 4 vCPUs (AMD EPYC), summing to 60 s.", "VASP, BEEF-vdW relaxation, 4 runs (56 atoms, spin-polarised): from 4.5 h (16 k-points, 3 steps) to 8.7 h (16 k-points, 7 steps) on 32 vCPUs, summing to 28 h.", "VASP, BEEF-vdW single point with band energies, unfinished (56 atoms, 32 k-points, spin-polarised): 10 h on 32 vCPUs (AMD EPYC).", "Together these used 2228 vCPU-hours."]}}